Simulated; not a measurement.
{"formula": "Ca2RuH6", "space_group": "Fm-3m", "property": "lattice thermal conductivity", "of": {"temperature_K": 300}, "method": {"name": "the phonons' Boltzmann equation with three-phonon, four-phonon and isotope scattering, and wave-like tunnelling between branches, on forces from r²SCAN", "program": "The DFT code, and phono3py 4.13, with our own scripts for the force constants, the four-phonon rates and the isotopes' scattering", "known_error": "In our test of r²SCAN near 300 K on 44 crystals that are bonded in three dimensions, it lay typically 13% above single crystals' measured values and 50% above polycrystals', and one in ten was off by a factor of 2. None of those was a metal or a magnet, or held hydrogen. Our first tests had four-phonon rates from the quartic constants alone. With this record's method, on r²SCAN's or r²SCAN+rVV10's forces from the DFT code, 68 crystals' conductivities near 300 K lay a median of 12% above their measured values, and missed them by a factor of 1.3 on average. Most of those have no molecular ion."}, "notes": ["The conductivity is a mean over directions, for the perfect lattice as it is at 0 K, whether or not that survives to this temperature.", "The force constants were fitted to the forces in 56 randomly displaced supercells, with Born charges found by perturbation theory with r²SCAN.", "The strongest bonds set the cubic forces' share, which says little of a loosely held atom.", "The carriers' medians are weighted by the heat that each mode carries, and that of the free path needn't be the product of the other two. These medians follow whichever modes still carry the heat, so more scattering can raise them.", "Branches are counted from the lowest at each wavevector.", "The phonons' mesh has 1,331 wavevectors, and a listed mode's share of the heat is that of all its equivalent wavevectors together. The modes nearest Γ also stand for the longer waves that the mesh misses, so their shares, and those of the lowest frequencies, depend on the mesh. The four-phonon rates are sampled at random, so the lifetime and share of a mode that is scattered mostly that way can be far off.", "Tunnelling between branches is in the conductivity, and is left out of the shares of the heat and of the medians.", "The grains' walls are taken to scatter every phonon.", "The crystal is taken as perfectly ordered, and any mixing of its elements on one kind of site, as in a solid solution, would usually lower the conductivity, and greatly if their masses differ widely.", "Hydrogen's zero-point motion is large, and its effect on the force constants is left out. In our test, r²SCAN gave LiH 1.5 times its measured conductivity, and NaH 3 times a pressed pellet's.", "Wavevectors q are in the reciprocal axes of the conventional cell.", "The remaining notes are on the crystal's structure and ground state.", "The gap in r²SCAN is typically 20 to 30% too narrow, by our tests."], "structure": {"cell": {"a": 7.186}, "sites": [["Ca", "8c", 0.25, 0.25, 0.25], ["Ru", "4a", 0, 0, 0], ["H", "24e", 0.237, 0, 0]], "relaxed_in": "r²SCAN", "starting_structure": "a calculated one from the Materials Project"}, "values": {"conductivity_W_per_m_K": 16, "isotopically_pure_conductivity_W_per_m_K": 17, "conductivity_in_100_nm_grains_W_per_m_K": 10, "frequency_below_which_heat_is_carried_in_100_nm_grains_cm-1": {"50%": 116, "90%": 192}, "percent_of_heat_by_the_lowest_three_branches_in_100_nm_grains": 74, "lattice_thermal_diffusivity_mm2_per_s": 8.1, "isochoric_heat_capacity_MJ_per_m3_K": 1.95, "heat_carriers": {"median_free_path_nm": 44, "median_speed_km_per_s": 3.3, "median_lifetime_ps": 12, "percent_of_heat_capacity_that_carries_half_the_heat": 3.3}, "frequency_below_which_heat_is_carried_cm-1": {"50%": 105, "90%": 183}, "percent_of_heat_by_frequency_cm-1": {"0 to 40": 8, "40 to 60": 14, "60 to 80": 11, "80 to 100": 12, "100 to 120": 18, "120 to 140": 12, "140 to 160": 9, "160 to 180": 6, "180 to 200": 6, "over 200": 5}, "percent_of_heat_by_branch": {"1": 20, "2": 30, "3": 31, "4": 3, "5": 4, "6": 5, "7 to 27": 8}, "modes_that_carry_the_most_heat": [{"branch": 3, "at": "q = (2/11, 0, 0)", "equivalent_wavevectors": 6, "frequency_cm-1": 52, "speed_km_per_s": 6.0, "lifetime_ps": 46, "percent_of_heat": 3.8}, {"branch": 3, "at": "q = (3/11, 1/11, 1/11)", "equivalent_wavevectors": 24, "frequency_cm-1": 82, "speed_km_per_s": 5.5, "lifetime_ps": 15, "percent_of_heat": 3.1}, {"branch": 2, "at": "q = (1/11, 1/11, 1/11)", "equivalent_wavevectors": 8, "frequency_cm-1": 28, "speed_km_per_s": 3.7, "lifetime_ps": 72, "percent_of_heat": 3.1}, {"branch": 1, "at": "q = (1/11, 1/11, 1/11)", "equivalent_wavevectors": 8, "frequency_cm-1": 28, "speed_km_per_s": 3.7, "lifetime_ps": 72, "percent_of_heat": 3.1}, {"branch": 2, "at": "q = (2/11, 2/11, 0)", "equivalent_wavevectors": 12, "frequency_cm-1": 46, "speed_km_per_s": 3.8, "lifetime_ps": 54, "percent_of_heat": 2.8}, {"branch": 2, "at": "q = (3/11, 3/11, 1/11)", "equivalent_wavevectors": 24, "frequency_cm-1": 69, "speed_km_per_s": 3.4, "lifetime_ps": 32, "percent_of_heat": 2.3}, {"branch": 3, "at": "q = (4/11, 2/11, 0)", "equivalent_wavevectors": 24, "frequency_cm-1": 107, "speed_km_per_s": 4.9, "lifetime_ps": 16, "percent_of_heat": 2.2}, {"branch": 3, "at": "q = (5/11, 3/11, 1/11)", "equivalent_wavevectors": 48, "frequency_cm-1": 133, "speed_km_per_s": 3.9, "lifetime_ps": 11, "percent_of_heat": 2.1}], "heat_capacity_weighted_anharmonic_linewidth_percent_of_frequency": 1.0, "cubic_forces_at_classical_thermal_displacements_percent_of_harmonic": 18, "four_phonon_percent_of_heat_carrying_phonons_scattering": 24, "tunnelling_percent_of_conductivity": 1}, "ground_state": {"method": "r²SCAN", "program": "dft", "energy_above_hull_meV_per_atom": 0, "magnetic_order": "none"}, "notes_on_the_results": {"notes": ["The isotopes' scattering is by Tamura's formula, with each atom's density of modes from our own sum over 37,037 wavevectors, in place of phono3py's widths.", "The four-phonon rates are our own sum of the golden rule. Beside the quartic constants, their amplitude has the cubic ones in second order, which cancel much of the quartic term where stiff bonds swing. Here four-phonon scattering still gives much of the mean linewidth. Small errors in the fitted constants can spoil that cancellation, so the linewidth may be too high, and the conductivity too low.", "Resonances, which the three-phonon rates already count, are subtracted from the four-phonon ones, and a rate that then falls below zero is set to zero.", "The conductivity would be 52% higher without four-phonon scattering, and 3% lower in the relaxation-time approximation. The rise without four-phonon scattering is more than those collisions' share suggests, partly since it rests on modes with little other scattering, which are sampled coarsely.", "Our own correction for the longest sound waves, which phono3py's mesh samples poorly, gives 7% of the conductivity.", "By the fitted force constants, the lowest optical mode at Γ is 186 cm⁻¹, with 57% of its kinetic energy on Ca and 42% on Ru; and the lowest mode of the waves that double the cell, at L, is 109 cm⁻¹, moving the atoms mostly across the wavevector, with 73% of its kinetic energy on Ru and 24% on Ca. A mode can be low because its atoms are heavy, so these shares needn't show which atom is held most loosely.", "A separate calculation of its harmonic spectrum, by frozen waves, found no imaginary mode at its own wavevectors."]}, "run_times": {"this_property": ["Drawing of randomly displaced supercells: 1 s on 4 vCPUs (Intel Xeon).", "r²SCAN single point, 36 runs: from 10 s (27 atoms, 24 k-points) to 25 s (45 atoms, 12 k-points) on 4 vCPUs (AMD EPYC), summing to 9.7 min.", "r²SCAN single point, 24 runs: from 5 s (45 atoms, 16 k-points) to 14 s (45 atoms, 36 k-points) on 16 vCPUs, summing to 3.5 min.", "r²SCAN DFPT permittivity and Born charges with their ground state (9 atoms, 6×6×6 k-mesh, further k-points of its own for the field's response): 11 s on 4 vCPUs (AMD EPYC).", "phono3py and our own script, phonon Boltzmann transport with three-phonon scattering and randomly sampled four-phonon processes, after a fit of force constants to given forces (9 atoms, 1,331 three-phonon q-points): 19 min on 16 vCPUs (AMD EPYC).", "Together these used 6.7 vCPU-hours."]}}